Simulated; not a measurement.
{"title": "Ge (second layer) + Si (top layer) → Ge (top layer) + Si (second layer), on Cl-covered Si(001)-2×1, strained by −3.0% in its plane", "sort": "direct exchange between the top two layers", "process": "epitaxy on Si from the vapour, or its doping, pretreatment or contamination", "equation": "Ge (second layer) + Si (top layer) → Ge (top layer) + Si (second layer)", "surface": "Cl-covered Si(001)-2×1, strained by −3.0% in its plane: rows of dimers, eight to a cell. Each dangling bond bears Cl.", "series": [{"series": "direct exchange between the top two layers, as the cover changes (dopant: Ge; crystal: Si; face: (001)-2×1; strain: strained by −3.0% in its plane)", "what_changes": "the cover", "here": "Cl"}, {"series": "direct exchange between the top two layers, as the strain changes (dopant: Ge; crystal: Si; face: (001)-2×1; cover: Cl)", "what_changes": "the strain", "here": "strained by −3.0% in its plane"}, {"series": "direct exchange between the top two layers, as the dopant changes (crystal: Si; face: (001)-2×1; cover: Cl; strain: strained by −3.0% in its plane)", "what_changes": "the dopant", "here": "Ge"}], "method": {"slab": "The slab has 7 atomic layers, and was built, before its strain, at the bulk's r²SCAN+rVV10 lattice constants. Its lowest two layers are held, as is the underside's ending of H. The top's reconstruction and cover were chosen, and weren't tested against others. For this record DFT relaxed all but the 64 held atoms of the slab's 160 (GeSi₁₁₁H₃₂Cl₁₆), in a periodic cell of 14.91 by 14.91 Å at 90° (2.22 nm²) that is 25 Å high.", "dft": "Plane-wave PAW DFT in our DFT code, with a cutoff of 510 eV (around which the plane waves fade out), the single k-point (0.25, 0.25), Gaussian smearing of 0.02 eV and a dipole correction. Structures were converged on r²SCAN+rVV10's own forces, to 0.03 eV/Å unless a doubt says otherwise, by our optimiser, in which a learned potential only chooses the next point. Each energy is then a single point with a search for lower electronic states, magnetic ones included. The values in HSE06-D3(BJ), rev-vdW-DF2 and RPBE are such single points on r²SCAN+rVV10's structures, and not those methods' own minima or saddles. RPBE has no dispersion term, so can put a state that dispersion binds, as it does a large adsorbed molecule, far too high.", "search": "Paths were searched with the potential PET-MAD (PET-MAD-S 1.6, learned from r²SCAN without spin), with D3(BJ) added. It relaxed 32 chains of images to 2 given ends, and found 32 paths, repeats included. 3 of the lowest paths were then tried in DFT. The record gives one that runs downhill from the gas if there is one, and otherwise the lowest, preferring those without side reactions. Each saddle has a negative curvature in DFT, and was followed down on both sides. A lower path, or another reaction altogether, may exist.", "zero_point_terms": "They are harmonic, from the vibrations of 8 atoms at and around the reacting bonds, with all the others held. Each is for r²SCAN+rVV10's own states, and needn't suit a method whose value is between others. ", "warnings": "The optimiser's points go through the program's interface for dynamics, which can warn of a trajectory's energy whenever the search jumps to an unrelated structure. A real change of electronic state at a given structure shows against its single point, and is then listed as a doubt."}, "known_errors": ["This sort of step hasn't been checked against measurements. Where 17 of our saddles' energies from the gas were set against experiments, mostly for small molecules on silicon and metals, r²SCAN+rVV10 was off by 0.38 eV on average (70% of their mean size), and too low in 16. On the same structures the error was 0.30 eV (55%) in rev-vdW-DF2, 0.28 eV (51%) in RPBE.", "In 94 random steps of this kind, a second search with two to four times the tries found a path more than 0.1 eV lower, or one with no barrier, in 6, where barriers averaged 1.0 eV. Six slower ones hadn't ended, and neither search can find a mechanism that wasn't among its routes.", "On our structures, mostly of non-metals, VASP's single points repeated 133 of r²SCAN+rVV10's barriers to 0.008 eV on average (1% of their mean size), and 159 reaction energies to 0.012 eV (1%). A finer k-mesh moved such values by under 0.01 eV on average (under 1%), and by 0.17 eV at most.", "Energies are electronic ones, extrapolated to no smearing, with no zero-point, thermal or entropy terms and no spin–orbit coupling. They hold for this slab and coverage, and the slab's size wasn't varied for this case."], "doubts": ["Some of these results are doubtful; see the notes after them."], "reacting_bonds": {"site_and_mechanism": "the two bonded atoms swap places directly, with no adatom or vacancy to help"}, "outcome": "4 saddles were found on the path.", "values": [{"quantity": "barrier", "definition": "The energy of saddle 2 less that of the surface before the step. It's the path's largest rise from a minimum to a later saddle. In HSE06-D3(BJ), another of the path's saddles or minima gives a larger value, which is the one given.", "eV": {"r²SCAN+rVV10": 3.24, "HSE06-D3(BJ)": 3.46, "rev-vdW-DF2": 2.75, "RPBE": 2.72}, "agreement": "The slab's 3 methods with dispersion span 0.71 eV, or 22% of r²SCAN+rVV10's value.", "zero_point_term_to_add_eV": {"r²SCAN+rVV10": -0.06}}, {"quantity": "reverse barrier", "definition": "The energy of saddle 2 less that of the path's end. It's the largest such rise on the way back from the path's end. In HSE06-D3(BJ), another of the path's saddles or minima gives a larger value, which is the one given.", "eV": {"r²SCAN+rVV10": 2.9, "HSE06-D3(BJ)": 3.13, "rev-vdW-DF2": 2.44, "RPBE": 2.44}, "agreement": "The slab's 3 methods with dispersion span 0.69 eV, or 24% of r²SCAN+rVV10's value.", "zero_point_term_to_add_eV": {"r²SCAN+rVV10": -0.06}}, {"quantity": "reaction energy", "definition": "The energy of the path's end less that of the surface before the step. It's negative where the step releases energy. The product is the minimum in which this path ends, and may not be the lowest.", "eV": {"r²SCAN+rVV10": 0.35, "HSE06-D3(BJ)": 0.33, "rev-vdW-DF2": 0.31, "RPBE": 0.28}, "agreement": "The slab's 3 methods with dispersion agree on the sign, and span 0.04 eV, or 11% of r²SCAN+rVV10's value. RPBE, without dispersion, has the same sign as r²SCAN+rVV10.", "zero_point_term_to_add_eV": {"r²SCAN+rVV10": 0.0}}], "notes": ["No rate is given, since the barrier or the vibrations that were calculated don't support one.", "HSE06-D3(BJ)'s values are less sure, since the program warned of saddle 1 and saddle 3 (dispersion reference change)."], "states": {"about": "All of these are r²SCAN+rVV10's, unless a key names another method. An atom's number is its place in the cell, and a bonded neighbour is any atom within about 1.3 times the sum of the covalent radii, which at a saddle can be a mere contact. Energies count from the surface before the step, with any arriving gas far away. An imaginary wavenumber is from DFT's curvature along a direction that the optimiser's model gave, so its size is a lower limit. Bader's charges are left out where their basins were doubtful, and on a slab with covalent bonds between like atoms, where their signs can mislead. Löwdin's are on another scale, and are too positive by the electrons that their orbitals miss, as their mean shows. Atoms' moments are Hirshfeld's. A slab's gap and edges are those of the whole thin slab at its k-points, surface states and underside included, so they aren't the material's own. Those points omit Γ, so they can overstate even the slab's gap, and serve only to compare states. The dipole is the whole cell's, and is positive where its positive end is on top.", "in_order": [{"state": "the surface before the step", "is": "a minimum", "energy_eV": 0.0, "bonded_neighbours_Å": {"Si11": "Cl159 2.05, Si27 2.32, Si12 2.39, Ge23 2.36", "Ge23": "Si11 2.36, Si7 2.36, Si38 2.36, Si39 2.37"}, "loewdin_charges_e": {"Si11": 0.4, "Ge23": -0.13, "mean of all atoms": 0.04}, "gap_eV": {"r²SCAN+rVV10": 1.55, "HSE06-D3(BJ)": 2.03}, "band_edges_from_the_vacuum_eV": {"r²SCAN+rVV10": {"highest_filled": -6.11, "lowest_empty": -4.56}, "HSE06-D3(BJ)": {"highest_filled": -6.46, "lowest_empty": -4.43}}, "dipole_e_Å": -1.07}, {"state": "the path's start", "is": "a minimum", "energy_eV": 0.0}, {"state": "saddle 1", "is": "a saddle", "energy_eV": 2.6, "imaginary_wavenumber_per_cm": 161, "bonded_neighbours_Å": {"Si11": "Ge23 2.26, Si27 2.28, Si12 2.35", "Ge23": "Si11 2.26, Si7 2.36, Si38 2.37, Si39 2.67, Cl159 2.47"}, "loewdin_charges_e": {"Si11": 0.3, "Ge23": 0.1, "mean of all atoms": 0.04}, "gap_eV": {"r²SCAN+rVV10": 0.91, "HSE06-D3(BJ)": 1.34}, "dipole_e_Å": -1.09, "other_bonds_since_the_reactants": "Ge23–Cl159 formed, and Si11–Cl159 parted"}, {"state": "intermediate 1", "is": "a minimum", "energy_eV": 2.03, "other_bonds_since_the_reactants": "Si11–Si39 and Ge23–Cl159 formed, and Si11–Cl159 and Ge23–Si39 parted"}, {"state": "saddle 2", "is": "a saddle", "energy_eV": 3.24, "imaginary_wavenumber_per_cm": 126, "bonded_neighbours_Å": {"Si11": "Si27 2.36, Si12 2.40, Si39 2.47, Ge23 2.42", "Ge23": "Cl159 2.22, Si11 2.42, Si7 2.46"}, "loewdin_charges_e": {"Si11": 0.05, "Ge23": 0.06, "mean of all atoms": 0.04}, "gap_eV": {"r²SCAN+rVV10": 0.38, "HSE06-D3(BJ)": 0.67}, "dipole_e_Å": -1.37, "other_bonds_since_the_reactants": "Si11–Si39 and Ge23–Cl159 formed, and Si11–Cl159, Ge23–Si38 and Ge23–Si39 parted"}, {"state": "intermediate 2", "is": "a minimum", "energy_eV": 2.04, "other_bonds_since_the_reactants": "Si11–Si39, Si22–Ge23, Ge23–Cl159 and Si37–Si38 formed, and Si11–Cl159, Si22–Si37, Ge23–Si38 and Ge23–Si39 parted"}, {"state": "saddle 3", "is": "a saddle", "energy_eV": 3.2, "imaginary_wavenumber_per_cm": 35, "bonded_neighbours_Å": {"Si11": "Si39 2.39, Si27 2.42, Si38 2.48, Si12 2.88, Ge23 2.45", "Ge23": "Cl159 2.18, Si11 2.45, Si7 2.45"}, "loewdin_charges_e": {"Si11": 0.0, "Ge23": 0.23, "mean of all atoms": 0.04}, "moments_muB": {"cell": 0.0, "Ge23": -0.24, "Si12": 0.17}, "gap_eV": {"r²SCAN+rVV10": 0.56, "HSE06-D3(BJ)": 0.87}, "dipole_e_Å": -1.12, "other_bonds_since_the_reactants": "Si11–Si38, Si11–Si39 and Ge23–Cl159 formed, and Si11–Cl159, Ge23–Si38 and Ge23–Si39 parted"}, {"state": "intermediate 3", "is": "a minimum", "energy_eV": 1.85, "other_bonds_since_the_reactants": "Si11–Si38, Si11–Si39, Si12–Ge23 and Ge23–Cl159 formed, and Si11–Si12, Si11–Cl159, Ge23–Si38 and Ge23–Si39 parted"}, {"state": "saddle 4", "is": "a saddle", "energy_eV": 2.87, "imaginary_wavenumber_per_cm": 77, "bonded_neighbours_Å": {"Si11": "Si39 2.34, Si38 2.37, Si27 2.63, Si7 2.81, Ge23 2.73", "Ge23": "Cl159 2.19, Si12 2.47, Si7 2.57, Si11 2.73"}, "loewdin_charges_e": {"Si11": 0.03, "Ge23": 0.24, "mean of all atoms": 0.04}, "gap_eV": {"r²SCAN+rVV10": 1.07, "HSE06-D3(BJ)": 1.44}, "dipole_e_Å": -1.05, "other_bonds_since_the_reactants": "Si7–Si11, Si11–Si38, Si11–Si39, Si12–Ge23 and Ge23–Cl159 formed, and Si11–Si12, Si11–Cl159, Ge23–Si38 and Ge23–Si39 parted"}, {"state": "the path's end", "is": "a minimum", "energy_eV": 0.35, "bonded_neighbours_Å": {"Si11": "Si7 2.32, Si38 2.33, Si39 2.33, Ge23 2.37", "Ge23": "Cl159 2.16, Si27 2.37, Si11 2.37, Si12 2.44"}, "loewdin_charges_e": {"Si11": 0.02, "Ge23": 0.25, "mean of all atoms": 0.04}, "gap_eV": {"r²SCAN+rVV10": 1.54, "HSE06-D3(BJ)": 2.02}, "dipole_e_Å": -1.12, "other_bonds_since_the_reactants": "Si7–Si11, Si11–Si38, Si11–Si39, Si12–Ge23, Ge23–Si27 and Ge23–Cl159 formed, and Si7–Ge23, Si11–Si12, Si11–Si27, Si11–Cl159, Ge23–Si38 and Ge23–Si39 parted"}]}, "structures": {"about": "Positions in Å of the reacting groups and the atoms that hold them, with the vacuum along +z. The slab is periodic in its plane, so two bonded atoms may be printed a cell apart. The minima and saddles are r²SCAN+rVV10's.", "the path's start": "Si7 8.14 3.70 15.22; Si11 8.14 7.49 15.22; Si12 10.53 7.46 15.20; Ge23 7.51 5.59 13.97; Si27 7.53 9.33 13.95; Si38 5.57 5.59 12.62; Si39 9.33 5.59 12.45; Cl159 7.44 7.48 17.15", "saddle 1": "Si7 8.19 3.60 15.30; Si11 8.31 7.42 14.76; Si12 10.63 7.45 15.17; Ge23 7.22 5.49 14.28; Si27 7.53 9.34 13.83; Si38 5.50 5.59 12.65; Si39 9.24 5.63 12.53; Cl159 5.90 6.28 16.21", "saddle 2": "Si7 8.14 3.60 15.62; Si11 8.11 6.88 14.47; Si12 10.38 7.34 15.10; Ge23 6.57 5.50 15.71; Si27 7.55 9.08 13.81; Si38 5.42 5.61 12.43; Si39 9.18 5.74 12.56; Cl159 7.07 6.26 17.74", "saddle 3": "Si7 8.21 3.45 15.73; Si11 7.69 6.61 13.95; Si12 10.27 7.25 15.05; Ge23 6.90 5.50 15.99; Si27 7.49 9.00 13.71; Si38 5.75 5.74 12.67; Si39 9.30 5.68 12.45; Cl159 7.66 6.31 17.87", "saddle 4": "Si7 8.20 3.94 15.36; Si11 7.61 6.28 13.91; Si12 10.69 7.35 15.26; Ge23 8.77 6.24 16.37; Si27 7.49 8.91 13.86; Si38 5.67 5.65 12.68; Si39 9.34 5.67 12.45; Cl159 7.30 7.65 17.17", "the path's end": "Si7 8.12 3.71 15.20; Si11 7.52 5.56 13.94; Si12 10.58 7.46 15.20; Ge23 8.14 7.46 15.20; Si27 7.52 9.36 13.94; Si38 5.59 5.59 12.63; Si39 9.32 5.59 12.46; Cl159 7.41 7.46 17.24"}, "notes_on_the_results": {"doubts": ["The single point of saddle 3 has a force of 0.18 eV/Å, where the run that made its structure had 0.01. That run had no spin, and the single point has moments."]}, "run_times": ["r²SCAN+rVV10 relaxation in our DFT code, with the learned potential PET-MAD choosing the steps, 4 runs (160 atoms): 53 to 89 s each on 16 vCPUs (AMD EPYC).", "r²SCAN+rVV10 single point in our DFT code, with a search for lower electronic states, 20 runs (160 atoms): 110 to 699 s each on 16 vCPUs (AMD EPYC, Intel Xeon).", "search for the step's paths with the learned potential PET-MAD and D3(BJ) (160 atoms): 6,540 s on 16 vCPUs (AMD EPYC).", "r²SCAN+rVV10 search for saddles and their ends in our DFT code, with the learned potential PET-MAD choosing the steps, 2 runs (160 atoms): 8,714 to 18,858 s each on 16 vCPUs (AMD EPYC).", "rev-vdW-DF2 single point in our DFT code, with a search for lower electronic states (160 atoms): 127 s on 16 vCPUs (Intel Xeon).", "RPBE single point in our DFT code, with a search for lower electronic states (160 atoms): 73 s on 16 vCPUs (AMD EPYC).", "HSE06-D3(BJ) single point in our DFT code, with a search for lower electronic states (160 atoms): 531 s on 16 vCPUs (AMD EPYC).", "rev-vdW-DF2 single points on 5 structures in our DFT code, with a search for lower electronic states (160 atoms): 460 s on 16 vCPUs (AMD EPYC).", "RPBE single points on 5 structures in our DFT code, with a search for lower electronic states (160 atoms): 310 s on 16 vCPUs (AMD EPYC).", "HSE06-D3(BJ) single points on 5 structures in our DFT code, with a search for lower electronic states (160 atoms): 11,005 s on 16 vCPUs (Intel Xeon).", "r²SCAN+rVV10 force constants by finite differences in our DFT code, 6 runs (160 atoms): 506 to 1,070 s each on 16 vCPUs (AMD EPYC, Intel Xeon)."]}